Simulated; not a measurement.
{"formula": "KNa2P3O9", "space_group": "P-1", "property": "lattice thermal conductivity", "of": {"temperature_K": 600}, "method": {"name": "the phonons' Boltzmann equation with three-phonon, four-phonon and isotope scattering, and wave-like tunnelling between branches, on forces from r²SCAN", "program": "The DFT code, phono3py 4.13 and FourPhonon 1.3, with our own scripts for the force constants", "known_error": "In our tests near 300 K, some in PBEsol, crystals that were too anharmonic for this method or had imaginary modes came out at 0.3 to 4 times the measured value."}, "notes": ["An element's sites are numbered in the order in which the structure lists them.", "Wavevectors q are in the reciprocal axes of the conventional cell.", "The remaining notes are on the crystal's structure and ground state.", "The gap in r²SCAN is typically 20 to 30% too narrow, by our tests."], "caution": "Some of these results are doubtful; see the notes after them.", "values": {"conductivity_W_per_m_K": null}, "structure": {"cell": {"a": 6.728, "b": 6.878, "c": 9.449, "alpha": 86.91, "beta": 70.04, "gamma": 75.55}, "sites": [["K", "2i", 0.1588, 0.4648, 0.1628], ["Na", "2i", 0.2274, 0.9273, 0.8294], ["Na", "2i", 0.2851, 0.2166, 0.4869], ["P", "2i", 0.237, 0.7448, 0.4763], ["P", "2i", 0.2931, 0.9547, 0.1942], ["P", "2i", 0.3746, 0.3877, 0.7811], ["O", "2i", 0.0623, 0.6496, 0.5671], ["O", "2i", 0.1492, 0.8723, 0.3503], ["O", "2i", 0.1576, 0.0042, 0.0963], ["O", "2i", 0.248, 0.2659, 0.7386], ["O", "2i", 0.2583, 0.5785, 0.8697], ["O", "2i", 0.3326, 0.867, 0.548], ["O", "2i", 0.3943, 0.1067, 0.2294], ["O", "2i", 0.4317, 0.5682, 0.3662], ["O", "2i", 0.479, 0.7483, 0.1264]], "relaxed_in": "r²SCAN", "starting_structure": "a measured one from the Crystallography Open Database"}, "ground_state": {"method": "r²SCAN", "program": "dft", "energy_above_hull_meV_per_atom": 1, "magnetic_order": "none"}, "notes_on_the_results": {"notes": ["The conductivity isn't settled, since at 600 K the calculated widths of its phonons are on average 10.0% of their frequencies, and we trust this perturbation theory only up to 8%. Without four-phonon scattering, whose calculated rates are unsure once they are so high, the mean width would be 5.6%. The fitted force constants give no imaginary phonon.", "The solution itself came to 0.81 W/(m K), as a mean over directions. That and the figures below may be far off, and count as no values. In our tests, crystals that were too anharmonic mostly came out at 0.4 to 0.9 times their measured conductivities, but CuI at 4 times. The force constants were fitted to the forces in 142 randomly displaced supercells, with Born charges found by perturbation theory with r²SCAN.", "By direction, the solution came to 0.85 W/(m K) along a, 0.77 along b and 0.80 along c.", "The heat capacity is 2.71 MJ/(m³ K). In displacements as large as classical thermal motion's, the cubic forces are 20% of the harmonic ones. The strongest bonds set that figure, which says little of a loosely held atom. Over all the modes, most of which carry little heat, the phonons' widths are on average 10.0% of their frequencies, and would be 5.6% without four-phonon scattering. Four-phonon collisions make 28% of the scattering of those that carry the heat.", "Half of the heat is carried by phonons below 46 cm⁻¹, and nine tenths below 534, in a spectrum that reaches 1354 and whose widest gap runs from 805 to 919. Half is carried by free paths of over 3.7 nm, in modes that hold 0.58% of the heat capacity. Half is carried by phonons that are faster than 2.4 km/s, and half by those that live longer than 1.5 ps. These medians follow whichever modes still carry the heat, so more scattering can raise them.", "By frequency, in steps of 100 cm⁻¹ from zero, the shares of the heat are 79, 7, 1, 0, 0, 2, 0, 3, 0 and 3%, with 3% above 1000. By branch, counted from the lowest at each wavevector, the first 6 carry 23, 29, 16, 2, 2 and 2%, and the other 84 together 27%.", "These are the 8 modes with the largest shares of the heat on this mesh of 175 wavevectors, each with its number of equivalent wavevectors, its frequency, speed and lifetime, and their joint share: branch 1 at q = (0, 0, 1/5), ×2, 16 cm⁻¹, 2.0 km/s, 19 ps, 3.9%; branch 2 at q = (0, 1/5, 0), ×2, 29 cm⁻¹, 2.8 km/s, 5.9 ps, 3.5%; branch 2 at q = (0, 0, 1/5), ×2, 18 cm⁻¹, 2.5 km/s, 8.6 ps, 2.9%; branch 2 at q = (1/7, 1/5, 0), ×2, 30 cm⁻¹, 3.3 km/s, 3.8 ps, 2.8%; branch 1 at q = (0, 1/5, 0), ×2, 22 cm⁻¹, 2.4 km/s, 6.3 ps, 2.8%; branch 3 at q = (1/7, 1/5, 0), ×2, 47 cm⁻¹, 4.0 km/s, 2.4 ps, 2.7%; branch 2 at q = (1/7, 0, 0), ×2, 22 cm⁻¹, 3.1 km/s, 4.7 ps, 2.4%; branch 1 at q = (1/7, 0, 1/5), ×2, 25 cm⁻¹, 2.8 km/s, 5.1 ps, 2.2%. The modes nearest Γ also stand for the longer waves that the mesh misses, so their shares, and those of the lowest frequencies, depend on the mesh. The four-phonon rates are sampled at random, so the lifetime and share of a mode that is scattered mostly that way can be far off.", "It would be 24% higher without four-phonon scattering, the same with one isotope of each element, and the same by relaxation times. Tunnelling between modes gives 56% of it, or 0.45 W/(m K), which is left out of the shares of the heat above. Our own correction for the longest sound waves, which phono3py's mesh samples poorly, gives 8% of the conductivity. In grains of 100 nm, whose walls scatter every phonon, it is 0.78 W/(m K), or 96% as much. That includes 0.45 W/(m K) of tunnelling, which was calculated again with the walls' scattering added to the modes' widths. Of the heat in those grains, tunnelling aside, half is carried below 47 cm⁻¹ and nine tenths below 731, and the lowest three branches carry 66%. With tunnelling, the conductivity within such a grain is 0.83 W/(m K) along a, 0.75 along b and 0.77 along c. Tunnelling isn't calculated again for the mean values without four-phonon scattering and with one isotope of each element, but is held at 0.45 W/(m K).", "By the fitted force constants, the lowest optical mode at Γ is 56 cm⁻¹, with 38% of its kinetic energy on O, 33% on K and 20% on P (13% on P3); and the lowest mode of the waves that double the cell, at q = (1/2, 1/2, 1/2), is 30 cm⁻¹, with 55% of its kinetic energy on O (10% on O3), 30% on P (11% on P2) and 11% on K. Under 40 cm⁻¹ the fit can be off by tens of cm⁻¹, and can hide a weak instability. A mode can be low because its atoms are heavy, so these shares needn't show which atom is held most loosely.", "At 600 K its phonons are strongly damped. Heat then also shifts their frequencies, which is left out, and can change the value by a third or more.", "A separate calculation of its harmonic spectrum, by frozen waves, found no imaginary mode at its own wavevectors."]}, "run_times": {"this_property": ["Drawing of randomly displaced supercells: 6 s on 4 vCPUs (AMD EPYC).", "r²SCAN single point, 142 runs: from 6 s (90 atoms, 4 k-points) to 56 s (150 atoms, 4 k-points) on 16 vCPUs, summing to 43 min.", "r²SCAN single point, 4 runs (90 atoms, 2 k-points): 22 to 25 s each on 4 vCPUs (Intel Xeon), summing to 94 s.", "r²SCAN DFPT permittivity and Born charges with their ground state (30 atoms, 24 k-points, further k-points of its own for the field's response): 16 s on 16 vCPUs (AMD EPYC).", "phono3py and FourPhonon, phonon Boltzmann transport with three-phonon scattering and randomly sampled four-phonon processes, after a fit of force constants to given forces (30 atoms, 175 three-phonon q-points): 18 min on 32 vCPUs (AMD EPYC).", "Together these used 21 vCPU-hours."]}}